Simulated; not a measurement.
{"formula": "Sr2Ag3RuO6", "space_group": "C2/m", "property": "Mössbauer parameters", "of": {"nucleus": "99Ru"}, "method": {"name": "r²SCAN", "program": "dft", "known_error": "In our tests its isomer shifts missed 11 measured ones by 0.06 mm/s on average, of a range of 1.9."}, "notes": ["The parameters are for atoms at rest. Velocities are for the γ ray of 89.4 keV. The coupling is eQVzz, for the excited level's tabulated quadrupole moment Q of +231 mb (Stone, IAEA, INDC(NDS)-0833, 2021).", "The hyperfine field rests on the calculated magnetic order, leaves out its orbital and dipolar parts, which can be as large, and isn't given as a value. In our tests on two oxides, with parallel spins, it was 0.9 and 2.9 times the measured one.", "The isomer shift is against Ru metal, from the density at the nucleus by a straight line that is fitted to the measured shifts of 11 sites. Four of those are complex ions, which we calculated in salts of our own choice. We haven't compared this nucleus's calculated couplings with measured ones.", "The gradients are those of the magnetic state, whose order, uneven filling of the orbitals or slight distortion can give a site a gradient or an asymmetry that the structure's symmetry forbids.", "The gradient at Ru depends on how its open d shell is filled, which spin–orbit coupling, left out here, can change. In our tests on four salts of Fe with nearly degenerate d orbitals, the splittings were mostly 1.6 to 3 times too large.", "The remaining notes are on the crystal's structure and ground state.", "r²SCAN can choose the wrong magnetic order, or give one to a crystal that really has none."], "caution": "The crystal's structure or ground state is in some doubt; see the notes after the results.", "values": {"sites": {"Ru": {"isomer_shift_mm_per_s": 0.01, "quadrupole_coupling_mm_per_s": 0.28, "Vzz_1e21_V_per_m2": 3.68, "asymmetry": 0.0, "Vzz_axis": "at 56° to its shortest bond (to O)", "contact_hyperfine_field_T": null}}}, "structure": {"cell": {"a": 6.035, "b": 10.613, "c": 6.568, "beta": 108.94}, "sites": [["Ag", "2a", 0, 0, 0], ["Ag", "4g", 0, 0.3655, 0], ["Sr", "4h", 0, 0.1672, 0.5], ["Ru", "2d", 0, 0.5, 0.5], ["O", "4i", 0.1653, 0, 0.3272], ["O", "8j", 0.0733, 0.3646, 0.3275]], "relaxed_in": "r²SCAN", "starting_structure": "a calculated one from the Alexandria database"}, "ground_state": {"method": "r²SCAN", "program": "dft", "energy_above_hull_meV_per_atom": 38, "magnetic_order": "antiferromagnetic"}, "notes_on_the_results": {"notes": ["At Ru the calculation gives a contact hyperfine field of size 48.9 T.", "By Löwdin's projections, Ru's d orbitals hold 5.92 electrons, and dxy + dx²−y² − (dxz + dyz)/2 − dz² is +0.03, with z along the axis of Vzz. These counts move charge from anions to cations, so they compare only between sites with like neighbours, and to about 0.03 electron. A positive imbalance makes Vzz more positive, but uneven p orbitals, which aren't counted, often outweigh it.", "The remaining notes are on the crystal's structure and ground state.", "Without a U, the gap in r²SCAN of a compound with moments on an open d shell can be several times too narrow.", "The ground state leaves out spin–orbit coupling, which is strong on Ru, and can change or remove the moments, and with them the order and any gap."]}, "run_times": {"this_property": ["r²SCAN single point with electric field gradients (24 atoms, 96 k-points, spin-polarised): 39 s on 16 vCPUs (AMD EPYC).", "r²SCAN single point (24 atoms, 96 k-points, spin-polarised): 82 s on 16 vCPUs (AMD EPYC).", "Together these used 32 vCPU-minutes."]}}